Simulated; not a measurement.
{"formula": "Mg15Si", "space_group": "P-6m2", "property": "surface energy and work function", "of": {"face": "(1 0 -1 1)", "terminations": ["4 Mg, with 4 Mg at 0.42 Å and Mg3Si at 2.42 Å beneath it as cut", "4 Mg, with Mg3Si at 0.38 Å beneath it as cut"]}, "method": {"name": "r²SCAN on a slab", "program": "dft", "known_error": "In our r²SCAN tests, work functions were 0.2 eV too low on average and up to 0.7 (37 faces of 16 crystals), and five elements' mean surface energies within 21% of measurement; compounds' are untested."}, "notes": ["The surface stress is rough: in our test on one face of a metal, it went from 0.8 to 1.9 N/m with the mesh and the thickness.", "The cut breaks 34.4 Mg–Mg (3.08 to 3.19 Å) and 4.1 Mg–Si (3.05 to 3.14 Å) bonds per nm², for the two new faces together.", "The slab's two sides differ, so its energy and stress are their means, and any pair of numbers is in the order of the terminations.", "The slab is bare and stoichiometric. A learned potential (PET-OMat) chose its cut and starting positions, from which r²SCAN relaxed it, with its middle held. A reconstruction may have been missed, and no other thickness was tried."], "values": {"mean_surface_energy_J_per_m2": 0.7, "work_function_eV": [3.82, 3.76], "mean_tensile_surface_stress_averaged_over_directions_N_per_m": 1.3, "outer_atoms_move_out_from_slab_middle_A": [{"Mg": 0.01}, {"Mg": 0.06}]}, "structure": {"cell": {"a": 6.283, "c": 10.193}, "sites": [["Mg", "1a", 0, 0, 0], ["Mg", "2h", "1/3", "2/3", 0.2478], ["Mg", "3j", 0.5016, 0.4984, 0], ["Mg", "3k", 0.4974, 0.5026, 0.5], ["Mg", "6n", 0.8354, 0.1646, 0.2578], ["Si", "1b", 0, 0, 0.5]], "relaxed_in": "r²SCAN", "starting_structure": "a calculated one from the Alexandria database", "slab": {"atoms": 48, "thickness_A": 14.4, "surface_cell": {"a": 6.28, "b": 11.97, "gamma": 74.8}}}, "ground_state": {"method": "r²SCAN", "program": "dft", "energy_above_hull_meV_per_atom": 68, "magnetic_order": "none"}, "notes_on_the_results": {"notes": ["Another cut of this face gives 0.68 J/m², as the mean of its two sides."]}, "run_times": {"this_property": ["The learned potential PET-OMat, first guess at the structure, which DFT may not use (16 atoms): 8 s on 4 vCPUs (Intel Xeon).", "The learned potential PET-OMat, screening and relaxations of candidate slabs, 3 runs (at most 112 atoms): from 38 s (1 face) to 2.6 min (12 faces) on 16 vCPUs (AMD EPYC), summing to 4.2 min.", "r²SCAN relaxation in a fixed cell, 3 runs (cell with vacuum, 4 steps): from 16 s (16 atoms, 36 k-points) to 68 s (32 atoms, 24 k-points) on 4 vCPUs (Intel Xeon), summing to 2.3 min.", "r²SCAN relaxation in a fixed cell (48 atoms, 36 k-points, cell with vacuum, 4 steps): 6 s on one H100 GPU.", "r²SCAN single point, 3 runs (16 atoms): from 10 s (81 k-points, cell with vacuum) to 3.1 min (648 k-points) on 4 vCPUs, summing to 3.5 min.", "r²SCAN single point, 4 runs: from 12 s (16 atoms, 567 k-points) to 3.4 min (48 atoms, 45 k-points, cell with vacuum) on 16 vCPUs, summing to 4.6 min.", "r²SCAN relaxation in a fixed cell, 2 runs (cell with vacuum): 28 s (32 atoms, 24 k-points, 3 steps) and 60 s (48 atoms, 36 k-points, 4 steps) on 16 vCPUs (AMD EPYC).", "r²SCAN single point, 2 runs (cell with vacuum): 34 s (32 atoms, 54 k-points) and 84 s (48 atoms, 45 k-points) on 16 vCPUs (AMD EPYC).", "Together these used 3.7 vCPU-hours and 6 s of an H100.", "These runs were for 6 cuts of its faces together."]}}